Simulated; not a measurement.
{"title": "Selective deposition: binding and first reactions of Hf(NEtMe)₄ [tetrakis(ethylmethylamido)hafnium] on β-Si₃N₄(0001) with 6.0 Cl and 6.0 NH per nm²", "notation": "A star marks what is bound to the surface. NEtMe is ethylmethylamido.", "series": [{"series": "Selective deposition: Hf(NEtMe)₄ [tetrakis(ethylmethylamido)hafnium] on each surface", "what_changes": "the surface"}, {"series": "Selective deposition: each precursor on β-Si₃N₄(0001) with 6.0 Cl and 6.0 NH per nm²", "what_changes": "the precursor"}], "method": {"slab": "The slab was cut from the bulk crystal, with five atomic planes. Its lowest layers are held at the bulk's places, and their cut bonds are capped with H. Its top was annealed with the learned potential PET-MAD-S 1.6, and r²SCAN+rVV10 then chose among several forms. For this record DFT relaxed all but the 60 held atoms of the slab's 141 (Si₄₅N₆₀H₂₇Cl₉), in a periodic cell of 13.16 by 13.16 Å at 120° (1.50 nm²) that is 32.5 Å high.", "dft": "Plane-wave PAW DFT, with a cutoff of 510 eV (around which the plane waves fade out), the Γ point alone, Gaussian smearing of 0.01 eV and a dipole correction. Each gas is one molecule in a box, at the same cutoff. Structures were converged on r²SCAN+rVV10's own forces, to 0.03 eV/Å unless a doubt says otherwise, by our optimiser, in which a learned potential only chooses the next point. Each energy is then a single point with a search for lower electronic states, magnetic ones included. The values in HSE06-D3(BJ), optB88-vdW, rev-vdW-DF2 and ωB97M-V are such single points on r²SCAN+rVV10's structures, and not those methods' own minima or saddles.", "search_for_poses": "Poses of the whole molecule were proposed by the learned potential PET-MAD-S 1.6.0 and another learned potential, from 240 starts and by brief heating. DFT relaxed 7 of the lowest. The bound state is the lowest that stayed whole, of those and of the reactions' own starts, and a lower one may exist.", "search_for_reactions": "The sorts of reaction were chosen by rule, from the molecule's groups and the face's sites. Each was searched with the potential PET-MAD (PET-MAD-S 1.6, learned from r²SCAN without spin), with D3(BJ) added, from many docked starts at a few sites of each kind and from the lowest poses, by climbing from half-made bonds and by driving them. A second search with a learned potential proposed further paths. DFT followed the likeliest paths of the likeliest sorts, going by their tops and by how firmly their products are held. A product is its own path's, and a lower one may lie at another site. A saddle has a negative curvature in DFT, and was followed down on both sides. No barrier was searched for between the gas, the bound state and a path's own start. A lower path, or another reaction altogether, may exist.", "warnings": "The optimiser's points go through the program's interface for dynamics, which can warn of a trajectory's energy whenever the search jumps to an unrelated structure. A real change of electronic state at a given structure shows against its single point, and is then listed as a doubt.", "states": "All of these are r²SCAN+rVV10's, unless a key names another method. An atom's number is its place in the cell, and a bonded neighbour is any atom within about 1.3 times the sum of the covalent radii, which at a saddle can be a mere contact. Energies count from the surface before the step, with any arriving gas far away. An imaginary wavenumber is from DFT's curvature along a direction that the optimiser's model gave, so its size is a lower limit. A slab's gap and edges are those of the whole thin slab at its k-points, surface states and underside included, so they aren't the material's own. Where a molecule has no bound empty level, its LUMO is a state of its box. The dipole is the whole cell's, and is positive where its positive end is on top. Lists of vibrations hold the other atoms still, and so can give a smaller imaginary one. Positions are those of the molecule and the atoms that hold it, with the vacuum along +z."}, "known_errors": ["This method's transition states missed our check against measurements: r²SCAN+rVV10 put 18 of 19, mostly of small molecules on silicon and metals, lower against the gas than experiments do, and was off by 0.38 eV on average (76% of their mean size, or 3.7 decades in a rate at 250 °C), and rev-vdW-DF2 by 0.30 eV (59%). A second check judged r²SCAN+rVV10's mean errors by pass marks that we fixed beforehand. Its measurements are mostly of small molecules, and its desorptions mostly of weakly bound ones, near 200 K. The 55 free-energy barriers to desorption from metals were 22% off, mostly too high, which passes, but is no better than guessing one value for all (rev-vdW-DF2 was 30% off, mostly too low, and misses). Without Au and Ag r²SCAN+rVV10's error is 32%, which would miss. The 31 on bare oxides and graphite were 18% off, which passes (rev-vdW-DF2 was 29% off, and misses). The 20 prefactors of desorption were 1.5 decades off, mostly too high, which only just passes, but is no better than guessing one value for all. The 16 free-energy barriers to a first reaction on metals were 26% off, mostly too low, which misses (rev-vdW-DF2 was 26% off, mostly too low, and misses). The 14 free-energy barriers to a layer's decomposition on metals were 51% off, mostly too high, which misses, and is no better than guessing one value for all (rev-vdW-DF2 was 50% off, and misses). The worst was four times too high, in a perfect layer that left its fragments no free site, and 3 more layers gave no value. The 10 chances that a precursor reacts at a collision were 4.2 decades off, too high in 8, which misses, and is no better than guessing one value for all (rev-vdW-DF2 was 4.0 decades off, too high in 8, and misses). About half of those references are our estimates from the dose that saturates a face, whereas the calculation is for its best site. The 12 chances that H₂ or CH₄ reacts at a collision with a metal were 1.6 decades off, too high in 12, which passes (rev-vdW-DF2 was 1.0 decades off, too high in 10, and passes). The 43 full layers' densities were 27% off, which misses. On metals the outcome was right for 42 of 43 molecules that react on heating, and 18 of 27 that leave whole, which misses. Another 5 of its slowest cases hadn't ended. No rate was checked for a precursor of Mo, Ru or Hf, on a native oxide, or for any precursor on a layer.", "In r²SCAN+rVV10, 39 bound states moved by 0.02 eV on average (1% of the binding), and by 0.2 eV at most. The tops of 34 fastest reactions moved by 0.11 eV (11% of the barrier): four were lower by 0.1 to 0.5 eV, and three were higher, the worst by 0.8 and 1.2 eV. Once a slower reaction's top fell by 0.5 eV, which made it the fastest. Both searches share their potentials and their rules for sites, so they can miss the same path.", "Outside the rates, energies are electronic ones, extrapolated to no smearing, with no zero-point, thermal or entropy terms and no spin–orbit coupling. They hold for this slab and coverage, and the slab's size wasn't varied for this case.", "The face is one ideal slab, without steps, defects or impurities other than any that its description names, and it carries one such molecule in each cell.", "These are calculated steps on ideal slabs, and no forecast of whether or where a film grows, even where the methods agree. A rule that we built on such steps called 22 of 50 published cases of selective deposition rightly (44%), where always saying “no selectivity” gets 25."], "binding": {"value": {"quantity": "adsorption energy, which is negative where it binds. With its sign turned it's the barrier to desorption, if none lies in the way of adsorption", "eV": {"r²SCAN+rVV10": -0.67, "HSE06-D3(BJ)": -0.78, "optB88-vdW": -0.9, "rev-vdW-DF2": -0.59, "ωB97M-V": -0.78}, "agreement": "The slab's 5 methods with dispersion agree on the sign, and span 0.31 eV, or 46% of r²SCAN+rVV10's value."}, "relaxed_poses_above_the_lowest_in_r²SCAN+rVV10_eV": "0.00, 0.00, 0.03, 0.03, 0.04, 0.04, 0.04. These are the relaxations' own energies, before any search for a lower magnetic state.", "held_by": "no bond or hydrogen bond, going by distances", "shortest_distances_Å": {"its H to the face's Cl": 2.83}, "states": {"the surface alone": {"bonded_neighbours_Å": {"Cl134": "Si86 2.07", "Cl135": "Si87 2.07"}, "bader_charges_e": {"Cl134": -0.79, "Cl135": -0.79}, "gap_eV": {"r²SCAN+rVV10": 4.64, "HSE06-D3(BJ)": 5.04}, "band_edges_from_the_vacuum_eV": {"r²SCAN+rVV10": {"highest_filled": -6.46, "lowest_empty": -1.82}, "HSE06-D3(BJ)": {"highest_filled": -7.08, "lowest_empty": -2.04}}, "dipole_e_Å": -1.1}, "the free molecule": {"bonded_neighbours_Å": {"Hf142": "N157 2.03, N145 2.04, N181 2.05, N169 2.05", "H151": "C144 1.09", "C158": "H164 1.10, H165 1.10, H166 1.10, N157 1.45"}, "bader_charges_e": {"Hf142": 2.41, "H151": -0.02, "C158": 0.38}, "homo_lumo_gap_eV": {"r²SCAN+rVV10": 4.32, "HSE06-D3(BJ)": 4.78}}, "the bound molecule": {"bonded_neighbours_Å": {"Cl134": "Si86 2.07", "Cl135": "Si87 2.07", "Hf142": "N157 2.03, N181 2.04, N169 2.05, N145 2.05", "H151": "C144 1.10", "C158": "H164 1.10, H165 1.10, H166 1.10, N157 1.45"}, "bader_charges_e": {"Cl134": -0.79, "Cl135": -0.79, "Hf142": 2.4, "H151": -0.04, "C158": 0.37, "sum over the atoms from the gas": 0.01}, "gap_eV": {"r²SCAN+rVV10": 2.8, "HSE06-D3(BJ)": 3.17}, "dipole_e_Å": -1.06}}, "vibrations": {"method": "r²SCAN+rVV10, harmonic, with imaginary wavenumbers written as negative", "moving_atoms": "C12H32HfN4", "zero_point_energy_less_the_reactants_eV": 0.02, "wavenumbers_per_cm": [3100, 3098, 3097, 3096, 3092, 3089, 3084, 3083, 3082, 3040, 3033, 3030, 3024, 3019, 3018, 3016, 3014, 3013, 3004, 2986, 2982, 2970, 2963, 2942, 2931, 2929, 2928, 2928, 2922, 2920, 2909, 2892, 1510, 1508, 1505, 1502, 1499, 1499, 1496, 1496, 1489, 1486, 1483, 1482, 1481, 1476, 1475, 1467, 1466, 1464, 1455, 1453, 1444, 1443, 1440, 1437, 1400, 1387, 1384, 1383, 1377, 1374, 1370, 1367, 1336, 1333, 1332, 1291, 1243, 1238, 1236, 1232, 1181, 1178, 1175, 1162, 1139, 1129, 1126, 1122, 1113, 1102, 1100, 1096, 1085, 1070, 1068, 1067, 1047, 1004, 990, 986, 900, 893, 891, 883, 808, 796, 794, 788, 576, 572, 563, 520, 418, 414, 403, 398, 310, 306, 296, 293, 286, 278, 262, 255, 244, 234, 229, 220, 210, 203, 198, 180, 167, 155, 141, 130, 124, 114, 110, 94, 86, 82, 75, 71, 66, 60, 57, 39, 32, 31, 28, 23, 19, 14, -2]}, "positions_Å": "Si86 8.12 -1.57 12.99; Si87 8.12 6.02 12.99; Cl134 8.64 -2.46 14.78; Cl135 8.63 5.16 14.79; Hf142 6.67 1.18 19.04; C143 10.37 2.85 18.11; C144 9.06 2.40 17.46; N145 7.87 2.64 18.26; C146 7.55 4.04 18.42; H147 10.39 3.93 18.29; H148 10.52 2.34 19.06; H149 11.22 2.61 17.46; H150 9.13 1.33 17.24; H151 8.96 2.90 16.48; H152 6.65 4.16 19.03; H153 8.35 4.61 18.93; H154 7.37 4.53 17.45; C155 9.52 -1.61 20.40; C156 8.01 -1.48 20.21; N157 7.63 -0.61 19.12; C158 7.97 -1.12 17.81; H159 9.97 -0.63 20.57; H160 10.00 -2.05 19.53; H161 9.75 -2.24 21.26; H162 7.58 -2.49 20.04; H163 7.56 -1.10 21.13; H164 9.05 -1.18 17.63; H165 7.57 -0.47 17.02; H166 7.54 -2.12 17.64; C167 8.24 2.13 21.72; C168 6.75 2.22 21.98; N169 5.95 1.77 20.86; C170 4.53 1.86 21.18; H171 8.54 2.76 20.88; H172 8.54 1.10 21.50; H173 8.81 2.46 22.60; H174 6.50 1.63 22.88; H175 6.49 3.26 22.24; H176 3.93 1.52 20.34; H177 4.24 2.89 21.43; H178 4.28 1.23 22.05; C179 3.07 -0.59 17.73; C180 4.46 -0.20 17.22; N181 5.02 0.98 17.85; C182 4.36 2.21 17.46; H183 2.71 -1.47 17.20; H184 2.35 0.21 17.57; H185 3.11 -0.81 18.79; H186 4.41 -0.04 16.13; H187 5.14 -1.04 17.38; H188 4.39 2.36 16.37; H189 4.85 3.07 17.92; H190 3.31 2.25 17.77"}, "reactions": [{"sort": "a swap of its NEtMe for the face's Cl", "equation": "Cl* + Hf(NEtMe)₄ → NEtMe* + HfCl(NEtMe)₃", "reacting_bonds": {"where_the_path's_search_began": "in place of a Cl atom bonded to one Si", "bonds_to_form": ["Hf142–Cl135", "N145–Si87"], "bonds_to_break": ["Cl135–Si87"], "bonds_free_to_break_or_stay": ["Hf142–N145"]}, "outcome": "One saddle was found on the path.", "values": [{"quantity": "barrier, from the bound molecule to the highest saddle", "eV": {"r²SCAN+rVV10": 2.42, "HSE06-D3(BJ)": 2.51, "optB88-vdW": 2.4, "rev-vdW-DF2": 2.43, "ωB97M-V": 2.36}, "agreement": "The slab's 5 methods with dispersion span 0.15 eV, or 6% of r²SCAN+rVV10's value."}, {"quantity": "energy of the highest saddle, from the reactants apart", "eV": {"r²SCAN+rVV10": 1.75, "HSE06-D3(BJ)": 1.73, "optB88-vdW": 1.5, "rev-vdW-DF2": 1.84, "ωB97M-V": 1.58}, "agreement": "The slab's 5 methods with dispersion agree on the sign, and span 0.34 eV, or 19% of r²SCAN+rVV10's value."}, {"quantity": "reaction energy with all the products on the surface, from the reactants apart", "eV": {"r²SCAN+rVV10": -1.52, "HSE06-D3(BJ)": -1.61, "optB88-vdW": -1.7, "rev-vdW-DF2": -1.36, "ωB97M-V": -1.69}, "agreement": "The slab's 5 methods with dispersion agree on the sign, and span 0.34 eV, or 22% of r²SCAN+rVV10's value."}, {"quantity": "reaction energy with the by-product in the gas, from the reactants apart", "eV": {"r²SCAN+rVV10": -0.88, "HSE06-D3(BJ)": -0.85, "optB88-vdW": -0.83, "rev-vdW-DF2": -0.78, "ωB97M-V": -0.96}, "agreement": "The slab's 5 methods with dispersion agree on the sign, and span 0.18 eV, or 20% of r²SCAN+rVV10's value."}, {"quantity": "desorption energy of the by-product, which includes the surface's relaxation afterwards, with no barrier searched for", "eV": {"r²SCAN+rVV10": 0.64, "HSE06-D3(BJ)": 0.75, "optB88-vdW": 0.86, "rev-vdW-DF2": 0.58, "ωB97M-V": 0.74}, "agreement": "The slab's 5 methods with dispersion agree on the sign, and span 0.28 eV, or 44% of r²SCAN+rVV10's value."}], "states": [{"state": "the path's start", "is": "a minimum", "energy_eV": -0.63, "lengths_Å": {"Hf142–Cl135": 4.35, "N145–Si87": 5.32, "Cl135–Si87": 2.06, "Hf142–N145": 2.03}, "bonded_neighbours_Å": {"Si87": "N98 1.69, N96 1.71, N81 1.73, Cl135 2.06", "Cl135": "Si87 2.06", "Hf142": "N169 2.03, N145 2.03, N157 2.03, N181 2.05", "N145": "C144 1.45, C146 1.45, Hf142 2.03"}, "bader_charges_e": {"Si87": 3.18, "Cl135": -0.79, "Hf142": 2.4, "N145": -1.27, "sum over the atoms from the gas": 0.01}, "gap_eV": {"r²SCAN+rVV10": 2.8, "HSE06-D3(BJ)": 3.17}, "dipole_e_Å": -1.06}, {"state": "the saddle", "is": "a saddle", "energy_eV": 1.75, "lengths_Å": {"Hf142–Cl135": 2.68, "N145–Si87": 2.41, "Cl135–Si87": 2.34, "Hf142–N145": 2.3}, "angles_deg": {"Si87–Cl135–Hf142": 106, "N145–Hf142–Cl135": 64, "Cl135–Si87–N145": 68, "Hf142–N145–Si87": 117}, "imaginary_wavenumber_per_cm": 91, "bonded_neighbours_Å": {"Si87": "N98 1.71, N96 1.73, N81 1.83, Cl135 2.34", "Cl135": "Si87 2.34, Hf142 2.68", "Hf142": "N157 2.02, N169 2.04, N181 2.06, N145 2.30, Cl135 2.68, C146 2.77", "N145": "C146 1.47, C144 1.48, Hf142 2.30"}, "bader_charges_e": {"Si87": 3.02, "Cl135": -0.74, "Hf142": 2.42, "N145": -1.22}, "gap_eV": {"r²SCAN+rVV10": 2.57, "HSE06-D3(BJ)": 3.41}, "dipole_e_Å": -0.64}, {"state": "the path's end", "is": "a minimum", "energy_eV": -1.52, "lengths_Å": {"Hf142–Cl135": 2.41, "N145–Si87": 1.7, "Cl135–Si87": 6.24, "Hf142–N145": 6.31}, "bonded_neighbours_Å": {"Si87": "N98 1.70, N145 1.70, N96 1.73, N81 1.77", "Cl135": "Hf142 2.41", "Hf142": "N181 2.00, N169 2.00, N157 2.02, Cl135 2.41, C182 2.85", "N145": "C146 1.45, C144 1.46, Si87 1.70"}, "bader_charges_e": {"Si87": 3.22, "Cl135": -0.72, "Hf142": 2.37, "N145": -1.58}, "gap_eV": {"r²SCAN+rVV10": 3.95, "HSE06-D3(BJ)": 4.34}, "dipole_e_Å": -0.57}, {"state": "the surface after the step", "is": "a minimum", "lengths_Å": {"N145–Si87": 1.71}, "bonded_neighbours_Å": {"Si87": "N98 1.71, N145 1.71, N96 1.73, N81 1.76", "N145": "C146 1.45, C144 1.46, Si87 1.71"}, "bader_charges_e": {"Si87": 3.22, "N145": -1.58}, "gap_eV": {"r²SCAN+rVV10": 4.28, "HSE06-D3(BJ)": 4.71}, "band_edges_from_the_vacuum_eV": {"r²SCAN+rVV10": {"highest_filled": -5.78, "lowest_empty": -1.51}, "HSE06-D3(BJ)": {"highest_filled": -6.44, "lowest_empty": -1.73}}, "dipole_e_Å": -0.85}, {"state": "the leaving gas", "is": "a molecule of HfC₉H₂₄N₃Cl", "lengths_Å": {"Hf142–Cl135": 2.4}, "bonded_neighbours_Å": {"Cl135": "Hf142 2.40", "Hf142": "N181 2.00, N169 2.02, N157 2.03, Cl135 2.40"}, "bader_charges_e": {"Cl135": -0.72, "Hf142": 2.38}, "homo_lumo_gap_eV": {"r²SCAN+rVV10": 4.67, "HSE06-D3(BJ)": 5.29}}], "vibrations_at_its_top": {"method": "r²SCAN+rVV10, harmonic, with imaginary wavenumbers written as negative", "moving_atoms": "C12H32ClHfN4Si", "zero_point_energy_less_the_reactants_eV": 0.13, "wavenumbers_per_cm": [3169, 3147, 3113, 3104, 3103, 3101, 3100, 3095, 3094, 3090, 3084, 3079, 3077, 3046, 3030, 3026, 3021, 3018, 3016, 3011, 3006, 2997, 2984, 2971, 2967, 2965, 2954, 2949, 2938, 2931, 2908, 2849, 1529, 1510, 1508, 1503, 1502, 1501, 1495, 1492, 1492, 1491, 1487, 1484, 1480, 1479, 1476, 1472, 1467, 1465, 1464, 1461, 1449, 1442, 1439, 1437, 1398, 1389, 1387, 1379, 1378, 1376, 1366, 1361, 1348, 1338, 1332, 1329, 1234, 1231, 1229, 1180, 1171, 1166, 1151, 1146, 1140, 1130, 1123, 1114, 1101, 1099, 1093, 1092, 1069, 1067, 1063, 1041, 1007, 989, 979, 961, 896, 889, 884, 822, 816, 802, 786, 783, 604, 576, 565, 553, 535, 528, 498, 449, 433, 420, 417, 370, 365, 347, 326, 309, 305, 284, 281, 277, 269, 263, 258, 242, 237, 229, 217, 215, 209, 206, 200, 190, 184, 178, 162, 156, 148, 148, 133, 129, 118, 112, 105, 98, 89, 79, 73, 65, 54, 47, 25, 24, -64]}, "positions_Å": {"the saddle": "N81 8.53 5.20 11.67; Si87 8.10 5.98 13.27; N96 8.78 7.57 13.21; N98 6.42 6.16 12.98; Cl135 9.72 4.90 14.56; Hf142 9.01 5.25 17.13; C143 5.67 5.99 17.46; C144 6.35 6.55 16.21; N145 7.38 5.70 15.56; C146 6.99 4.28 15.49; H147 4.94 5.21 17.25; H148 6.40 5.59 18.18; H149 5.14 6.80 17.95; H150 6.86 7.46 16.49; H151 5.56 6.86 15.52; H152 7.80 3.60 15.83; H153 6.13 4.04 16.11; H154 6.76 3.93 14.48; C155 10.03 9.14 18.07; C156 8.93 8.23 17.53; N157 8.79 6.95 18.21; C158 8.33 7.09 19.57; H159 11.01 8.67 18.01; H160 9.84 9.41 19.11; H161 10.05 10.07 17.48; H162 7.97 8.77 17.58; H163 9.11 8.04 16.46; H164 9.08 7.57 20.22; H165 8.10 6.12 20.00; H166 7.42 7.71 19.62; C167 8.01 1.34 18.10; C168 7.42 2.72 18.40; N169 8.40 3.79 18.41; C170 9.19 3.73 19.64; H171 8.74 1.04 18.85; H172 8.50 1.34 17.13; H173 7.22 0.58 18.08; H174 6.64 2.94 17.66; H175 6.91 2.69 19.38; H176 9.93 4.54 19.68; H177 9.75 2.79 19.74; H178 8.54 3.82 20.52; C179 12.16 6.25 19.21; C180 12.04 5.98 17.71; N181 11.04 4.98 17.38; C182 11.57 3.63 17.41; H183 11.22 6.64 19.59; H184 12.95 6.98 19.41; H185 12.40 5.33 19.75; H186 13.02 5.66 17.33; H187 11.81 6.91 17.18; H188 12.03 3.39 18.38; H189 12.33 3.45 16.64; H190 10.77 2.89 17.26", "the surface after the step": "N81 8.55 5.19 11.58; Si87 8.12 5.99 13.09; N96 8.79 7.58 13.09; N98 6.44 6.18 12.93; C143 8.88 6.28 16.86; C144 9.45 5.68 15.58; N145 8.45 5.27 14.60; C146 7.53 4.30 15.18; H147 8.23 7.12 16.62; H148 8.33 5.56 17.46; H149 9.71 6.66 17.47; H150 10.08 4.80 15.84; H151 10.11 6.42 15.15; H152 8.08 3.46 15.62; H153 6.91 4.75 15.97; H154 6.86 3.91 14.42"}}], "other_sorts_that_were_searched": [{"sort": "exchange of its NEtMe with the face's N–H", "equation": "N–H* + Hf(NEtMe)₄ → N–Hf(NEtMe)₃* + HNEtMe", "outcome": "The potential ranked it behind those above, so DFT didn't follow it."}], "rates": {"about": "Rates are by transition-state theory, from each named method's energies on r²SCAN+rVV10's structures, with a value for each temperature. The spread is the range of the methods' logarithms. rev-vdW-DF2 and optB88-vdW are close kin, so their agreement shows little. Gases are ideal, with their translation, rigid rotation, symmetry number and spin. Calculated vibrations are r²SCAN+rVV10's harmonic ones, of the whole molecule and of the surface's light atoms that it engages. A small imaginary one counts as real, and any under 50 cm⁻¹ is raised to that. Every site is taken to cover 0.2 nm², to match the calculated one, to ignore its neighbours and to trap each molecule that strikes it while it's empty. Desorption follows from that by detailed balance. “At once” marks a constant over kT/h, about 10¹³ s⁻¹, where this theory fails and no spread is given. A reaction's rate is how fast an unreacted site is converted for good, if that were its only reaction. A product can fall back until its by-product leaves, or until a further step uses it up, which is assumed to take a second. Only the time that a site spends unreacted is counted, so a rate can exceed that step's. The rate includes the wait for a molecule, so it can't exceed the collisions, and methods that all reach that limit may still differ on the barrier. Tunnelling, other conformers and a weakly bound molecule's free gliding are left out, so the spread isn't the whole error. These are single steps on an ideal face, and not rates of growth.", "celsius": [150, 250, 350, 450], "gas_pressure_Pa": 10, "log10_collisions_with_a_site_per_second": [4.1, 4.1, 4.0, 4.0], "the_whole_molecule": {"vibrations": "calculated", "entropy_of_adsorption_J_per_mol_K_at_250_C_and_1_bar": -205, "desorption": {"log10_rate_constant_per_second": {"r²SCAN+rVV10": [12.0, "at once", "at once", "at once"], "rev-vdW-DF2": [12.9, "at once", "at once", "at once"], "optB88-vdW": [9.2, 11.0, 12.2, 13.1], "HSE06-D3(BJ)": [10.6, 12.2, "at once", "at once"], "ωB97M-V": [10.7, 12.2, "at once", "at once"], "spread": [3.7, null, null, null]}}, "log10_share_of_sites_taken_if_it_did_not_react": {"r²SCAN+rVV10": [-7.9, -9.2, -10.1, -10.7], "rev-vdW-DF2": [-8.8, -9.9, -10.7, -11.2], "optB88-vdW": [-5.1, -7.0, -8.2, -9.1], "HSE06-D3(BJ)": [-6.5, -8.1, -9.2, -9.9], "ωB97M-V": [-6.6, -8.2, -9.2, -9.9], "spread": [3.7, 2.9, 2.5, 2.1]}}, "reactions": [{"equation": "Cl* + Hf(NEtMe)₄ → NEtMe* + HfCl(NEtMe)₃", "vibrations": "calculated", "over_its_transition_state_from_the_bound_molecule": {"log10_prefactor_per_second_at_250_C": 8.3, "arrhenius_activation_energy_eV_at_250_C": {"r²SCAN+rVV10": 2.47, "rev-vdW-DF2": 2.47, "optB88-vdW": 2.44, "HSE06-D3(BJ)": 2.55, "ωB97M-V": 2.4}, "log10_rate_constant_per_second": {"r²SCAN+rVV10": [-21.1, -15.5, -11.7, -8.9], "rev-vdW-DF2": [-21.2, -15.5, -11.7, -9.0], "optB88-vdW": [-20.8, -15.2, -11.4, -8.7], "HSE06-D3(BJ)": [-22.1, -16.3, -12.4, -9.5], "ωB97M-V": [-20.3, -14.8, -11.1, -8.4], "spread": [1.8, 1.5, 1.3, 1.1]}}, "log10_reverse_rate_constant_per_second": {"r²SCAN+rVV10": [-29.0, -21.6, -16.5, -12.9], "rev-vdW-DF2": [-28.0, -20.8, -15.9, -12.4], "optB88-vdW": [-28.0, -20.8, -15.9, -12.3], "HSE06-D3(BJ)": [-29.6, -22.1, -17.0, -13.3], "ωB97M-V": [-28.9, -21.5, -16.5, -12.9], "spread": [1.6, 1.3, 1.1, 1.0]}, "desorption_of_its_by_product": {"log10_rate_constant_per_second": {"r²SCAN+rVV10": [12.3, "at once", "at once", "at once"], "rev-vdW-DF2": ["at once", "at once", "at once", "at once"], "optB88-vdW": [9.6, 11.4, 12.5, "at once"], "HSE06-D3(BJ)": [11.0, 12.5, "at once", "at once"], "ωB97M-V": [11.2, 12.6, "at once", "at once"]}}, "log10_chance_that_a_colliding_molecule_reacts_before_it_leaves": {"r²SCAN+rVV10": [-33.1, -28.7, -25.7, -23.6], "rev-vdW-DF2": [-34.1, -29.5, -26.4, -24.2], "optB88-vdW": [-30.0, -26.2, -23.7, -21.8], "HSE06-D3(BJ)": [-32.7, -28.5, -25.5, -23.4], "ωB97M-V": [-31.0, -27.0, -24.3, -22.3], "spread": [4.1, 3.3, 2.7, 2.4]}, "log10_rate_per_site_per_second": {"r²SCAN+rVV10": [-29.0, -24.7, -21.7, -19.6], "rev-vdW-DF2": [-30.0, -25.5, -22.4, -20.2], "optB88-vdW": [-25.9, -22.2, -19.6, -17.8], "HSE06-D3(BJ)": [-28.6, -24.4, -21.5, -19.4], "ωB97M-V": [-26.9, -23.0, -20.3, -18.4], "spread": [4.1, 3.3, 2.8, 2.4]}}]}, "notes_on_the_results": {"doubts": ["The crystal's own narrow channels run straight through the slab, to its held back. Its lowest empty level lies at its back."]}, "run_times": ["placing of the adsorbate's starts, by geometry alone: 13 s on 4 vCPUs (Intel Xeon).", "relaxations with a learned potential, and not DFT, 2 runs (190 atoms): 1 to 88 s each on one shared H100.", "anneals by molecular dynamics, and relaxations with a learned potential, and not DFT, 2 runs (152 to 190 atoms): 34 to 49 s each on one shared H100.", "search for poses with the learned potential PET-MAD-S 1.6.0 and D3 (190 atoms): 3,312 s on 16 vCPUs (AMD EPYC).", "r²SCAN+rVV10 relaxation, with the learned potential PET-MAD choosing the steps, 12 runs (141 to 190 atoms): 51 to 319 s each on 16 vCPUs (AMD EPYC, Intel Xeon).", "r²SCAN+rVV10 single point, with a search for lower electronic states, 9 runs (141 to 190 atoms): 72 to 310 s each on 16 vCPUs (AMD EPYC, Intel Xeon).", "r²SCAN+rVV10 relaxation of a molecule in the DFT code, with the learned potential PET-MAD choosing the steps, 2 runs (38 to 49 atoms): 45 to 58 s each on 16 vCPUs (AMD EPYC).", "r²SCAN+rVV10 single point of a molecule in the DFT code, with a search for lower electronic states, 2 runs (38 to 49 atoms): 56 to 69 s each on 16 vCPUs (AMD EPYC).", "search for the step's paths with the learned potential PET-MAD and D3(BJ), 2 runs (190 atoms): 9,269 to 15,800 s each on 16 vCPUs (AMD EPYC, Intel Xeon).", "first guesses at the step's saddles with the learned potential PET-MAD and D3(BJ), 2 runs (190 atoms): 764 to 1,148 s each on 16 vCPUs (AMD EPYC, Intel Xeon).", "searches for saddles and their ends with a learned potential, and not DFT, 5 runs (190 atoms): 74 to 592 s each on one shared H100.", "turning groups about their bonds, with no energies: 9 s on 4 vCPUs (Intel Xeon).", "checks of the proposed structures with the learned potential PET-MAD and D3(BJ) (190 atoms): 520 s on 8 vCPUs (AMD EPYC).", "r²SCAN+rVV10 search for saddles and their ends in the DFT code, with the learned potential PET-MAD choosing the steps (190 atoms): 2,776 s on 32 vCPUs (AMD EPYC).", "rev-vdW-DF2 single point of a molecule in the DFT code, with a search for lower electronic states, 2 runs (38 to 49 atoms): 45 to 91 s each on 16 vCPUs (AMD EPYC, Intel Xeon).", "optB88-vdW single point of a molecule in the DFT code, with a search for lower electronic states, 2 runs (38 to 49 atoms): 45 to 63 s each on 16 vCPUs (AMD EPYC, Intel Xeon).", "HSE06-D3(BJ) single point of a molecule in the DFT code, with a search for lower electronic states, 2 runs (38 to 49 atoms): 106 to 319 s each on 16 vCPUs (AMD EPYC, Intel Xeon).", "ωB97M-V single point of a molecule in the DFT code, with a search for lower electronic states, 2 runs (38 to 49 atoms): 262 to 282 s each on 16 vCPUs (AMD EPYC, Intel Xeon).", "rev-vdW-DF2 single point, with a search for lower electronic states, 2 runs (141 to 190 atoms): 96 to 160 s each on 16 vCPUs (AMD EPYC, Intel Xeon).", "optB88-vdW single point, with a search for lower electronic states, 2 runs (141 to 190 atoms): 67 to 245 s each on 16 vCPUs (Intel Xeon).", "HSE06-D3(BJ) single point, with a search for lower electronic states, 2 runs (141 to 190 atoms): 223 to 437 s each on 16 vCPUs (AMD EPYC).", "ωB97M-V single point, with a search for lower electronic states, 2 runs (141 to 190 atoms): 707 to 2,511 s each on 16 vCPUs (AMD EPYC, Intel Xeon).", "rev-vdW-DF2 single points on 4 structures in the DFT code, with a search for lower electronic states (190 atoms): 492 s on 16 vCPUs (Intel Xeon).", "optB88-vdW single points on 4 structures in the DFT code, with a search for lower electronic states (190 atoms): 420 s on 16 vCPUs (Intel Xeon).", "HSE06-D3(BJ) single points on 4 structures in the DFT code, with a search for lower electronic states (190 atoms): 930 s on 16 vCPUs (AMD EPYC).", "a run of the DFT code that needed more memory (190 atoms): 3,079 s on 16 vCPUs (Intel Xeon).", "ωB97M-V single points on 4 structures in the DFT code, with a search for lower electronic states (190 atoms): 8,387 s on 32 vCPUs (Intel Xeon).", "r²SCAN+rVV10 force constants by finite differences in the DFT code, 17 runs (38 to 190 atoms): 147 to 3,263 s each on 16 vCPUs (AMD EPYC, Intel Xeon)."]}